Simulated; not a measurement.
{"formula": "CaTi2O5", "space_group": "C2", "property": "spin–orbit splittings at the band edges", "method": {"name": "r²SCAN with spin–orbit coupling", "program": "dft", "known_error": "In our tests on 11 semiconductors with no atom heavier than tellurium, r²SCAN's split-off energies were typically 5% under the measured ones (in Carrier and Wei, arXiv:cond-mat/0403409), while its gaps are usually too narrow, and its spin splittings have had only one test against measurement (Sakano et al., arXiv:1205.3005)."}, "notes": ["The bands, and so the gap, were made self-consistent with spin–orbit coupling, with no atom moved.", "Coordinates of k are in the reciprocal axes of the conventional cell.", "The remaining notes are on the crystal's structure and ground state.", "The gap in r²SCAN is typically 20 to 30% too narrow, by our tests."], "structure": {"cell": {"a": 16.836, "b": 3.795, "c": 9.074, "beta": 100.66}, "sites": [["Ca", "2a", 0, 0, 0], ["Ca", "4c", 0.1613, 0.9964, 0.5229], ["Ti", "4c", 0.0404, 0.5142, 0.7061], ["Ti", "4c", 0.1551, 0.494, 0.1916], ["Ti", "4c", 0.2075, 0.4923, 0.8706], ["O", "2b", 0, 0.494, 0.5], ["O", "4c", 0.0448, 0.993, 0.7195], ["O", "4c", 0.0447, 0.4928, 0.1776], ["O", "4c", 0.1135, 0.4931, 0.9359], ["O", "4c", 0.1568, 0.4947, 0.6751], ["O", "4c", 0.1696, 0.9937, 0.1654], ["O", "4c", 0.1956, 0.4951, 0.3889], ["O", "4c", 0.2376, 0.993, 0.8936]], "relaxed_in": "r²SCAN", "starting_structure": "a guess, made by putting other elements into another crystal's structure, and relaxing or resizing it with learned potentials"}, "values": {"r²SCAN_gap_without_the_coupling_eV": 2.51, "r²SCAN_gap_with_the_coupling_eV": 2.51, "valence_top_at": "near k = (0.17, 0.5, −0.5)", "conduction_bottom_at": "zone-boundary point k = (1, 0, −0.5)", "valence_spin_splitting_meV": 0, "valence_spin_splitting_coefficient_α_eV_Å": "under 0.05", "conduction_spin_splitting_meV": 0, "conduction_spin_splitting_coefficient_α_eV_Å": "under 0.05"}, "ground_state": {"method": "r²SCAN", "program": "dft", "energy_above_hull_meV_per_atom": 44, "magnetic_order": "none"}, "notes_on_the_results": {"notes": ["Without the coupling, neither edge is a threefold level that lies clear of the other bands, so no split-off energy is given.", "Spins at the valence edge: the band's two branches lie within 1 meV of each other. Near the zone-boundary point k = (0.5, 0.5, −0.5) they have no splitting that is linear in k, or one with a coefficient under 0.05 eV Å.", "Spins at the conduction edge: the band's two branches lie within 1 meV of each other. Near the zone-boundary point k = (1, 0, −0.5) they have no splitting that is linear in k, or one with a coefficient under 0.05 eV Å.", "The remaining notes are on the crystal's structure and ground state.", "The crystal lies 44 meV per atom above another structure of this formula, one built by analogy with a form of CaGe₂O₅, in space group Pbam."]}, "run_times": {"this_property": ["r²SCAN+SOC single point with band energies (24 atoms, 36 k-points, with a search for the band edges over many further k-points): 81 s on 16 vCPUs (AMD EPYC)."]}}